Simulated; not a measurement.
{"formula": "KY(TeO3)2", "space_group": "Pnma", "property": "Bader charges", "method": {"name": "r²SCAN, with Bader's analysis of the density", "program": "our DFT code", "known_error": "In our tests on over 100 crystals, our DFT code's and VASP's mean charges of an element differed by 0.01 e in the median, and by about 0.3 e at most, in perchlorates, where our DFT code's match a calculation with all the electrons."}, "notes": ["A Bader charge is not an oxidation state: in a salt it's usually smaller, and in an alloy it also counts how the atoms share the space.", "Our own script averages the atoms' charges, and gives any maximum of the density on a bond between two like atoms of a non-metal or metalloid to those atoms.", "The values leave out spin–orbit coupling.", "The remaining notes are on the crystal's structure and ground state.", "The gap in r²SCAN is typically 20 to 30% too narrow, by our tests."], "structure": {"cell": {"a": 13.617, "b": 6.013, "c": 8.601}, "sites": [["K", "4c", 0.1277, 0.25, 0.002], ["Y", "4c", 0.4086, 0.25, 0.7882], ["Te", "4c", 0.1975, 0.25, 0.5055], ["Te", "4c", 0.4205, 0.25, 0.2205], ["O", "4c", 0.3318, 0.25, 0.5534], ["O", "4c", 0.4791, 0.25, 0.0242], ["O", "8d", 0.0099, 0.5135, 0.8065], ["O", "8d", 0.2012, 0.0106, 0.368]], "relaxed_in": "r²SCAN", "starting_structure": "a measured one from the Crystallography Open Database"}, "values": {"mean_charges_e": {"K": 0.88, "Y": 2.31, "Te": 2.29, "O": -1.29}, "mean_basin_volumes_Å3": {"K": 20.2, "Y": 12.5, "Te": 20.9, "O": 16.9}}, "ground_state": {"method": "r²SCAN", "program": "our DFT code", "energy_above_hull_meV_per_atom": 0, "magnetic_order": "none"}, "run_times": {"this_property": ["Our DFT code, r²SCAN single point with Bader charges (40 atoms, 60 k-points): 31 s on 16 vCPUs (AMD EPYC)."]}}